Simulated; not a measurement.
{"formula": "SrHf2F10", "space_group": "C2/c", "property": "refractive index and optical absorption", "method": {"name": "r²SCAN by independent particles, moved to HSE06's gap, without excitons, local fields, phonons or spin–orbit coupling", "program": "dft", "known_error": "In our tests on 54 crystals with direct gaps over 1.2 eV, it missed the refractive index measured below the gap by 3% on average, while Abbe numbers were about a quarter too high, and absorption near the edge was often only half the measured."}, "notes": ["The onsets rest on HSE06's gap, which is too narrow in such halides, and leave out excitons, which lower a real edge and so take back part of that error. In our tests on five, that gap lay from 1.5 eV under the measured edge of absorption to 0.3 above it.", "The remaining notes are on the crystal's structure and ground state.", "The gap of a halide in r²SCAN is typically 25 to 35% too narrow, by our tests."], "values": {"refractive_index_at_long_wavelengths": 1.49, "electronic_permittivity": 2.23, "refractive_index_at_589_nm": 1.5, "refractive_index_at_589_nm_by_polarisation": {"at 4° from a": 1.49, "nearly perpendicular to the ab plane": 1.5, "along b": 1.51}, "birefringence_at_long_wavelengths": 0.014, "birefringence_at_589_nm": 0.015, "abbe_number": 95, "onset_of_direct_absorption_at_1_per_μm_eV": 9.26, "onset_above_band_gap_eV": 0.22, "onset_of_direct_absorption_at_10_per_μm_eV": 9.94, "direct_absorption_at_589_nm_per_μm": 0, "efficiency_of_an_ideal_solar_cell_0.5_μm_thick_by_direct_absorption_percent": 0.0}, "structure": {"cell": {"a": 5.783, "b": 15.683, "c": 8.727, "beta": 106.35}, "sites": [["Sr", "4e", 0, 0.0703, 0.25], ["Hf", "8f", 0.1865, 0.3477, 0.0864], ["F", "4e", 0, 0.3111, 0.25], ["F", "4e", 0, 0.8024, 0.25], ["F", "8f", 0.1315, 0.3634, 0.5692], ["F", "8f", 0.1352, 0.2116, 0.0696], ["F", "8f", 0.1893, 0.06, 1.0263], ["F", "8f", 0.2424, 0.4434, 0.2397]], "relaxed_in": "r²SCAN", "starting_structure": "a guess, made by putting other elements into a known structure and scaling its cell"}, "ground_state": {"method": "r²SCAN", "program": "dft", "energy_above_hull_meV_per_atom": 24, "magnetic_order": "none"}, "notes_on_the_results": {"notes": ["Every transition is moved up by 1.58 eV, which makes the least direct gap 9.04 eV, as in HSE06. That is also its band gap.", "The transition across r²SCAN's least direct gap, at Γ, is forbidden or nearly so: its Kane energy 2|p|²/m is under 0.01 eV. The first transition at that point whose mean Kane energy is 1 eV or more lies 1.11 eV higher.", "Some polarisation reaches 1 per μm at 9.23 eV, and at 9.62 eV all of them do, a spread of 0.39 eV. The first polarisation lies at 32° from c and the last at 52° from c, 83° apart.", "Up to 16 eV, the mean ε₂, smoothed by 0.1 eV, has peaks of 2.4 at 10.9 eV and 3.2 at 14.0 eV."]}, "run_times": {"this_property": ["HSE06 single point with band energies (26 atoms, 20 k-points, bands at 3 k-points): 31 s on 16 vCPUs (AMD EPYC).", "r²SCAN single point with independent-particle optics (26 atoms, 45 k-points, 254 bands, k·p interpolation between the k-points): 3.5 min on 4 vCPUs (AMD EPYC).", "r²SCAN single point with independent-particle optics (26 atoms, 45 k-points, 1 k-point for the optics, 90 empty bands): 38 s on 4 vCPUs (AMD EPYC).", "Together these used 25 vCPU-minutes."]}}